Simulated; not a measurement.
{"material": "amorphous Sb₃₃Si₃₂Te₃₅", "family": "selector and phase-change alloys", "design": {"base": "Sb", "second": "Te", "second_percent": 35, "third": "Si", "third_percent": 32, "fourth": null, "fourth_percent": 0}, "nominal_atomic_percent": {"Sb": 33.0, "Si": 32.0, "Te": 35.0}, "method": "One cell of this glass, which learned potentials quenched from the melt and DFT then relaxed. One cell's values scatter about the glass's. The melts were cooled under a load, which was chosen to bring six trial glasses near their measured densities. So fast a quench leaves more disorder than a real glass has, and the composition may really crystallise or unmix. VASP then calculated the cells in r²SCAN+rVV10 at one k-point, without spin. A cell counts as relaxed if no force is over 0.15 eV/Å. A learned potential proposes how the ions follow a strain or a field, and directions in which it slides are pinned. That can leave one cell's modulus a fifth too high. The moduli are Voigt's averages, an upper bound. Neighbours are counted within 0.4 Å of the sum of their covalent radii but not across four-membered rings, and their means are over the atoms. The mean bond length averages each kind of bond's median. The formation energy is from the elements' crystals and molecules, whose runs had their own cutoff and k-meshes, with no correction. The electrons' responses are plain r²SCAN's. The spectrum is of independent electrons on a finer mesh, with the empty bands raised by HSE06's shift. Tauc's line is fitted where α is 100,000 to 400,000 per cm. The index is at 1550 nm, from that spectrum alone. The index leaves out the defects' absorption, below the Tauc gap or under 0.25 eV in r²SCAN. A nearly gapless cell's index can be a fifth from the others'.", "check_against_measurements": {"summary": "Against measurements on chalcogenide films and glasses, this method's mean error, and its root-mean-square error in a change, were: density 3% low and 4% (32 cases, and 1 with no value); Young's modulus 14% low and 20% (32 cases); index 7% high and 11% (18 cases); dielectric constant κ 4% high and 24% (8 cases, and 2 with no value); Tauc gap 22% low and 29% (27 cases). Over amorphous materials of all sorts, they were 1% high and 2% for 50 bond lengths, and 1% high and 13% for 53 coordination numbers. Between like materials the Tauc gap did no better than predicting no change. There were too few cases to judge dielectric constant κ. No formation energy or thermal conductivity was compared.", "properties": {"density": {"bar": "met", "least_change_taken_as_resolved": "10%"}, "Young's modulus": {"bar": "missed, with an error in a change of 20%, against a bar of 13% and 44% for predicting no change", "least_change_taken_as_resolved": "22%"}, "refractive index": {"bar": "missed, with an error in a change of 11%, against a bar of 3.5% and 22% for predicting no change", "least_change_taken_as_resolved": "13%"}, "mean bond length": {"bar": "missed, with an error in a change of 2.7% among films, against a bar of 2% and 22% for predicting no change", "least_change_taken_as_resolved": "4%"}, "mean coordination number": {"bar": "missed, with an error in a change of 13% (15% among films), against a bar of 10% and 69% for predicting no change", "least_change_taken_as_resolved": "17%"}}, "failed": {"Tauc gap, between like materials": "an error in a change of 29%, against a bar of 9% and 24% for predicting no change"}}, "atoms_in_the_cell": {"Sb": 32, "Si": 31, "Te": 34}, "density_g_per_cm3": 5.076, "youngs_modulus_gpa": 35.437, "mean_coordination": 3.052, "mean_bond_length_angstrom": 2.654, "formation_energy_ev_per_atom": 0.084, "bulk_modulus_gpa": 25.719, "shear_modulus_gpa": 13.948, "failures": [], "structure_from_the_learned_potential": {"cubic_cell_side_angstrom": 14.388, "positions_angstrom": {"Sb": [[2.67, 4.212, 4.948], [10.076, 5.237, 7.579], [4.311, 8.169, 5.275], [11.986, 7.47, 5.02], [6.39, 11.553, 12.045], [2.779, 5.725, 11.178], [6.272, 5.397, 10.982], [14.379, 12.158, 11.605], [7.776, 13.838, 5.725], [8.537, 11.476, 10.01], [0.63, 2.016, 5.934], [9.187, 3.383, 13.9], [10.186, 0.67, 2.946], [3.722, 0.192, 7.045], [11.529, 1.631, 0.606], [6.101, 13.162, 8.035], [7.907, 7.112, 3.035], [2.434, 11.91, 13.094], [9.189, 5.342, 10.382], [11.119, 10.922, 3.786], [4.629, 10.156, 3.178], [8.386, 0.698, 10.527], [13.485, 2.896, 12.062], [7.102, 7.668, 5.746], [2.953, 4.226, 0.888], [3.724, 5.427, 7.257], [3.527, 6.306, 3.16], [1.355, 7.883, 7.049], [4.537, 10.77, 7.207], [1.685, 11.913, 1.532], [0.719, 2.062, 9.822], [8.669, 12.019, 2.579]], "Si": [[0.363, 6.421, 10.438], [5.568, 1.98, 13.259], [9.531, 2.956, 11.321], [14.161, 3.658, 7.91], [10.958, 6.462, 11.992], [3.029, 8.044, 14.114], [2.007, 6.002, 13.662], [0.99, 8.66, 10.886], [6.708, 0.699, 0.532], [12.039, 6.966, 7.606], [11.824, 3.359, 8.256], [6.629, 4.065, 13.243], [13.17, 5.501, 11.928], [10.807, 1.807, 6.862], [11.076, 2.523, 4.638], [4.969, 9.51, 11.213], [13.317, 3.079, 4.238], [5.936, 1.097, 11.154], [11.406, 8.715, 11.355], [5.369, 5.166, 0.476], [13.481, 12.056, 1.224], [2.787, 3.16, 10.906], [2.827, 9.435, 12.244], [0.706, 9.697, 8.816], [6.302, 8.716, 1.834], [3.854, 14.226, 3.33], [5.26, 7.485, 0.148], [14.177, 6.062, 8.158], [11.419, 8.778, 9.008], [11.604, 14.163, 7.562], [11.59, 2.39, 10.406]], "Te": [[10.22, 10.769, 12.205], [13.965, 13.873, 6.822], [1.806, 0.604, 2.149], [12.85, 13.172, 3.402], [11.709, 14.244, 10.114], [13.647, 3.001, 1.745], [9.951, 4.709, 4.406], [1.958, 8.898, 1.843], [5.381, 13.138, 1.536], [14.117, 5.5, 4.525], [10.002, 6.119, 14.292], [12.999, 13.613, 13.662], [8.895, 8.892, 8.762], [2.946, 12.603, 5.078], [8.13, 9.997, 0.668], [5.144, 8.528, 8.925], [4.885, 2.714, 9.483], [12.182, 9.906, 1.298], [7.644, 2.035, 2.461], [6.07, 4.927, 2.943], [5.019, 1.539, 4.876], [6.446, 5.04, 6.688], [2.274, 11.657, 8.824], [14.228, 9.204, 5.078], [12.816, 10.821, 8.49], [8.663, 14.219, 13.568], [4.58, 13.401, 10.83], [10.069, 12.335, 6.708], [13.94, 6.286, 14.198], [7.155, 10.882, 4.702], [13.643, 9.513, 12.529], [2.979, 1.936, 13.191], [6.671, 7.945, 12.437], [8.349, 1.808, 7.514]]}}, "structure_relaxed_by_dft": {"cubic_cell_side_angstrom": 14.388, "positions_angstrom": {"Sb": [[3.087, 3.966, 5.226], [10.074, 5.159, 7.501], [4.432, 8.291, 5.314], [11.866, 7.526, 5.049], [6.338, 11.607, 12.129], [2.8, 5.738, 11.134], [6.296, 5.449, 10.99], [14.381, 12.15, 11.333], [7.79, 13.79, 5.732], [8.53, 11.543, 10.104], [0.769, 2.268, 5.749], [9.093, 3.376, 13.854], [10.294, 0.524, 3.05], [3.743, 0.03, 7.022], [11.524, 1.44, 0.58], [6.106, 12.937, 7.936], [7.913, 7.071, 3.093], [2.335, 11.906, 13.041], [9.185, 5.45, 10.341], [10.934, 10.885, 3.783], [4.694, 10.182, 3.143], [8.374, 0.706, 10.497], [13.522, 2.908, 11.985], [7.247, 7.764, 5.841], [2.882, 4.291, 1.056], [3.628, 5.573, 7.485], [3.177, 6.154, 3.392], [1.399, 7.953, 6.882], [4.387, 10.699, 7.118], [1.612, 11.772, 1.459], [0.723, 2.13, 9.712], [8.661, 12.074, 2.325]], "Si": [[0.358, 6.414, 10.398], [5.538, 2.022, 13.224], [9.486, 3.014, 11.24], [14.198, 3.755, 7.782], [10.953, 6.462, 12.035], [3.022, 8.091, 14.13], [2.031, 6.023, 13.683], [1.001, 8.622, 10.868], [6.628, 0.691, 0.498], [12.005, 6.947, 7.651], [11.88, 3.34, 8.17], [6.588, 4.12, 13.321], [13.188, 5.502, 11.903], [10.89, 1.715, 6.826], [11.169, 2.476, 4.621], [4.963, 9.545, 11.256], [13.339, 3.226, 4.115], [5.922, 1.15, 11.115], [11.458, 8.713, 11.408], [5.332, 5.169, 0.625], [13.406, 11.958, 1.335], [2.809, 3.16, 10.852], [2.812, 9.448, 12.234], [0.732, 9.653, 8.8], [6.382, 8.709, 1.829], [3.887, 14.142, 3.292], [5.248, 7.483, 0.188], [14.208, 6.141, 8.095], [11.393, 8.754, 9.063], [11.717, 14.08, 7.515], [11.576, 2.426, 10.348]], "Te": [[10.386, 10.878, 12.185], [14.081, 13.931, 6.891], [1.865, 0.871, 2.437], [12.82, 13.043, 3.588], [11.681, 14.283, 10.09], [13.658, 2.966, 1.618], [9.935, 4.627, 4.37], [1.899, 8.903, 1.861], [5.222, 13.12, 1.297], [13.961, 5.715, 4.388], [10.044, 6.064, 14.357], [13.04, 13.635, 13.868], [8.832, 8.923, 8.961], [2.871, 12.474, 4.997], [8.211, 9.905, 0.543], [5.14, 8.596, 8.965], [4.863, 2.703, 9.373], [12.142, 9.798, 1.359], [7.639, 1.983, 2.435], [5.968, 5.016, 3.129], [5.328, 1.18, 4.887], [6.438, 5.274, 6.952], [2.143, 11.692, 9.156], [14.087, 9.285, 5.006], [12.813, 10.77, 8.481], [8.597, 14.247, 13.491], [4.583, 13.441, 10.875], [10.136, 12.205, 6.778], [13.948, 6.368, 14.178], [7.207, 10.931, 4.463], [13.692, 9.548, 12.518], [2.962, 1.945, 13.122], [6.667, 7.914, 12.479], [8.402, 1.77, 7.451]]}}, "run_times": ["melt and quench on a learned NEP in LAMMPS, and an anneal on PET-MAD-S 1.6, 6 runs (97 to 103 atoms): 1,516 to 1,677 s each on 4 vCPUs (AMD EPYC).", "r²SCAN+rVV10 relaxation in VASP, 6 runs (97 to 103 atoms): 578 to 1,904 s each on 16 vCPUs (AMD EPYC, Intel Xeon).", "r²SCAN response to a field in VASP, with no result, 2 runs: 68 to 94 s each on 16 vCPUs (AMD EPYC).", "r²SCAN+rVV10 elastic constants in VASP, 6 runs (97 to 103 atoms): 521 to 2,144 s each on 16 vCPUs (AMD EPYC, Intel Xeon).", "HSE06 levels in VASP, 4 runs (97 to 103 atoms): 124 to 329 s each on 16 vCPUs (AMD EPYC, Intel Xeon).", "r²SCAN optical spectrum in VASP, 4 runs (97 to 103 atoms): 427 to 682 s each on 16 vCPUs (AMD EPYC, Intel Xeon).", "r²SCAN response to a field in VASP, 2 runs (97 to 103 atoms): 2,170 to 3,694 s each on 16 vCPUs (AMD EPYC).", "r²SCAN+rVV10 force constants in VASP, 2 runs (97 to 103 atoms): 425 to 762 s each on 16 vCPUs (AMD EPYC, Intel Xeon)."]}